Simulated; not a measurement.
{"formula": "ScZrN2", "space_group": "P4/mmm", "property": "vacancy", "of": {"defect": "N vacancy", "site": ["N", "1b", 0, 0, 0.5], "charge": 0}, "method": {"name": "r²SCAN supercell, relaxed in a fixed cell", "program": "dft", "known_error": "In 25 pure metals the vacancy's energy was 0.3 eV from the measured one on average and up to 1.1 eV off; no alloy or metallic compound was checked, and of magnetic compounds only two oxides, whose O vacancies were 0.3 and 0.9 eV too high."}, "notes": ["It is in a supercell of 68 atoms that repeats every 9.6 Å.", "In the compound the chemical potential of N is at most its element's, and wherever it is lower, the vacancy costs less by as much.", "An element's sites are numbered in the order in which the structure lists them."], "structure": {"cell": {"a": 3.213, "c": 4.532}, "sites": [["Sc", "1a", 0, 0, 0], ["Zr", "1d", 0.5, 0.5, 0.5], ["N", "1b", 0, 0, 0.5], ["N", "1c", 0.5, 0.5, 0]], "relaxed_in": "r²SCAN", "starting_structure": "a calculated one, made by putting other elements into a structure from the Materials Project or the Crystallography Open Database and relaxing it with the learned potential PET-OMat"}, "values": {"formation_energy_with_its_atom_put_in_its_element_eV": 4.25, "the_same_with_no_atom_moved_eV": 4.48, "element_as": "N₂ molecules", "change_of_net_moment_muB": 0.0}, "ground_state": {"method": "r²SCAN", "program": "dft", "energy_above_hull_meV_per_atom": 0, "magnetic_order": "none"}, "notes_on_the_results": {"notes": ["Of the sites that DFT relaxed, the cheapest is N1.", "Relaxing moves the nearest atoms: 2 Sc by 0.06 Å outwards; 4 Zr by 0.06 Å outwards.", "A learned potential (PET-OMat) gave DFT its first guesses, and found no other low minimum by pushing the atoms around this vacancy. Also relaxed: N2, 0.17 eV higher (its largest move is Zr's 0.10 Å). That comparison is only on the relaxation's coarser k-points."]}, "run_times": {"this_property": ["The learned potential PET-OMat, relaxations of a supercell with a vacancy (67 atoms, 2 defect positions): 23 s on 16 vCPUs (Intel Xeon).", "r²SCAN relaxation in a fixed cell, 3 runs (3×3×3 k-mesh): from 52 s (67 atoms, 4 steps) to 66 s (68 atoms, 4 steps) on 16 vCPUs (Intel Xeon), summing to 3.0 min.", "r²SCAN single point, 7 runs (67 atoms): from 24 s (3×3×3 k-mesh) to 6.6 min (210 k-points) on 16 vCPUs, summing to 13 min.", "r²SCAN single point, 2 runs (4 atoms): 6 s (459 k-points) and 1.8 min (3,570 k-points) on 4 vCPUs (Intel Xeon).", "Together these used 4.4 vCPU-hours.", "Its runs, timed or not, include those on the perfect crystal, but not any shared ones behind its element's energy."]}}